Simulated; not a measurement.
{"formula": "Rb3LiTi7O16", "space_group": "P1", "property": "refractive index and optical absorption", "method": {"name": "r²SCAN by independent particles, moved to HSE06's gap, without excitons, local fields, phonons or spin–orbit coupling", "program": "dft", "known_error": "In our tests on 54 crystals with direct gaps over 1.2 eV, it missed the refractive index measured below the gap by 3% on average, while Abbe numbers were about a quarter too high, and absorption near the edge was often only half the measured."}, "notes": ["The onsets share the error of HSE06's gap. In our tests on 35 oxides of early transition metals to which it gave over 4 eV, HSE06's gap was always wider than the measured one, mostly an edge of absorption, by 1.0 eV on average.", "Coordinates of k are in the reciprocal axes of the conventional cell.", "The remaining notes are on the crystal's structure and ground state.", "In a wide-gap oxide of Ti, V, Nb, Ta, Mo or W, the gap in r²SCAN is typically 0 to 15% below the measured edge of absorption, by our tests."], "caution": "The crystal's structure or ground state is in some doubt; see the notes after the results.", "values": {"refractive_index_at_long_wavelengths": 2.0, "electronic_permittivity": 4.02, "refractive_index_at_589_nm": 2.06, "refractive_index_at_589_nm_by_polarisation": {"perpendicular to the ab plane": 1.96, "at 57° from a": 2.04, "at 32° from b": 2.16}, "birefringence_at_long_wavelengths": 0.178, "birefringence_at_589_nm": 0.2, "abbe_number": 26, "onset_of_direct_absorption_at_1_per_μm_eV": 4.62, "onset_above_band_gap_eV": 0.04, "onset_of_direct_absorption_at_10_per_μm_eV": 4.98, "direct_absorption_at_589_nm_per_μm": 0, "efficiency_of_an_ideal_solar_cell_0.5_μm_thick_by_direct_absorption_percent": 0.0}, "structure": {"cell": {"a": 7.065, "b": 7.036, "c": 8.422, "alpha": 89.1, "beta": 105.08, "gamma": 114.69}, "sites": [["Rb", "1a", 0, 0, 0], ["Rb", "1a", 0.3878, 0.5891, -0.0026], ["Rb", "1a", 0.6892, 0.2909, -0.0153], ["Li", "1a", 0.3275, 0.3387, 0.356], ["Ti", "1a", 0.0497, 0.2497, 0.6087], ["Ti", "1a", 0.0835, 0.5793, 0.3507], ["Ti", "1a", 0.2969, 1.0026, 0.6117], ["Ti", "1a", 0.5433, 0.7419, 0.61], ["Ti", "1a", 0.5659, 0.0975, 0.3517], ["Ti", "1a", 0.7923, 0.4966, 0.6119], ["Ti", "1a", 0.8313, 0.8404, 0.3696], ["O", "1a", -0.0314, 0.3871, 0.7512], ["O", "1a", -0.1049, 0.6929, 0.2273], ["O", "1a", 0.0269, 0.7428, 0.5646], ["O", "1a", 0.0997, 0.0912, 0.4344], ["O", "1a", 0.1225, 0.4456, 0.204], ["O", "1a", 0.2385, 0.1588, 0.7546], ["O", "1a", 0.2655, 0.4995, 0.5541], ["O", "1a", 0.3506, 0.8474, 0.421], ["O", "1a", 0.4184, 0.1898, 0.2041], ["O", "1a", 0.4756, 0.8947, 0.7508], ["O", "1a", 0.533, 0.2321, 0.5544], ["O", "1a", 0.6121, 0.6066, 0.4348], ["O", "1a", 0.7076, 0.6276, 0.7556], ["O", "1a", 0.6649, 0.9507, 0.2279], ["O", "1a", 0.7805, 0.9895, 0.5641], ["O", "1a", 0.852, 0.3483, 0.4247]], "relaxed_in": "r²SCAN", "starting_structure": "a guess, made by putting other elements into another crystal's structure, and relaxing or resizing it with learned potentials"}, "ground_state": {"method": "r²SCAN", "program": "dft", "energy_above_hull_meV_per_atom": 0, "magnetic_order": "none"}, "notes_on_the_results": {"notes": ["Every transition is moved up by 1.23 eV, which makes the least direct gap 4.62 eV, as in HSE06. The band gap in HSE06 is 4.58 eV, and without phonons nothing is absorbed between the two.", "The transition across r²SCAN's least direct gap, at the zone-boundary point k = (0, 0, 0.5), is allowed: its Kane energy 2|p|²/m is 1.07 eV, as a mean over polarisations.", "Some polarisation reaches 1 per μm at 4.62 eV, and at 5.05 eV all of them do, a spread of 0.43 eV. The first polarisation lies at 57° from b and the last perpendicular to the ab plane, 90° apart.", "Up to 12 eV, the mean ε₂, smoothed by 0.1 eV, has peaks of 5.9 at 6.2 eV, 5.7 at 6.9 eV and 5.9 at 9.1 eV.", "The remaining notes are on the crystal's structure and ground state.", "The crystal's relaxation moved far from the starting structure."]}, "run_times": {"this_property": ["HSE06 single point with band energies (27 atoms, 18 k-points, bands at 8 k-points): 47 s on 16 vCPUs (Intel Xeon).", "r²SCAN single point with independent-particle optics (27 atoms, 48 k-points, 219 bands, k·p interpolation between the k-points): 82 s on 16 vCPUs (Intel Xeon).", "r²SCAN single point with independent-particle optics (27 atoms, 48 k-points, 1 k-point for the optics, 77 empty bands): 54 s on 16 vCPUs (Intel Xeon).", "Together these used 49 vCPU-minutes."]}}